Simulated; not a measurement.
{"formula": "FePd5Te", "space_group": "P4/mmm", "property": "magnetic moments under pressure", "method": {"name": "r²SCAN, from cells of slightly less and more volume with the shape and atoms relaxed, at 0 K", "program": "dft", "known_error": "In our tests of r²SCAN on three strongly magnetic metals, the net moment's fall with pressure was within 12% of the measured one in two of them, but three times too small in YFe₂, and in 29 crystals whose d ln m/d ln V was 1 or more, another meta-GGA found no magnetic order in half, and typically differed by a factor of two in the rest."}, "notes": ["The values leave out spin–orbit coupling.", "The remaining notes are on the crystal's structure and ground state.", "r²SCAN can give a metal moments that are too large, or that the real one lacks, and can choose the wrong order."], "structure": {"cell": {"a": 3.969, "c": 7.396}, "sites": [["Fe", "1a", 0, 0, 0], ["Pd", "1c", 0.5, 0.5, 0], ["Pd", "4i", 0, 0.5, 0.2526], ["Te", "1d", 0.5, 0.5, 0.5]], "relaxed_in": "r²SCAN", "starting_structure": "a calculated one from the Alexandria database"}, "values": {"log_moment_slope_with_log_volume": 0.29, "hydrostatic_bulk_modulus_GPa": 146}, "ground_state": {"method": "r²SCAN", "program": "dft", "energy_above_hull_meV_per_atom": 27, "magnetic_order": "antiferromagnetic"}, "notes_on_the_results": {"notes": ["With 2% less and more volume (steps of 0.02 in ln V), and the shape and atoms relaxed, in the same magnetic order, the pressure changes by +3.09 and −2.76 GPa, which is a bulk modulus of 146 GPa. Each 1% of volume changes a by 0.36% and c by 0.28%.", "The integral of the spin density's size, which is 0.69 μB per atom, changes by −0.55% when squeezed and by +0.62% when stretched, so d ln m/d ln V is 0.29."]}, "run_times": {"this_property": ["r²SCAN relaxation in a fixed cell, 5 runs (14 atoms, 392 k-points, spin-polarised): from 20 s (2 steps) to 40 s (3 steps) on 16 vCPUs (AMD EPYC), summing to 2.6 min."]}}